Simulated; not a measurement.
{"material": "amorphous Hf₇₉Y₂₁ oxynitride with 46% N", "family": "amorphous high-κ oxides", "design": {"base": "Hf", "second": "Y", "second_percent": 21, "third": null, "third_percent": 0, "fourth": null, "fourth_percent": 0, "nitrogen": 46}, "nominal_atomic_percent": {"Hf": 31.09, "N": 27.89, "O": 32.75, "Y": 8.27}, "method": "One cell of this glass, which learned potentials quenched from the melt and DFT then relaxed. One cell's values scatter about the glass's. Springs kept the hot anions from pairing. So fast a quench leaves more disorder than a real glass has, and the composition may really crystallise or unmix. VASP then calculated the cells in r²SCAN+rVV10 at one k-point, without spin. A cell counts as relaxed if no force is over 0.15 eV/Å. A learned potential proposes how the ions follow a strain or a field, and directions in which it slides are pinned. That can leave one cell's modulus a fifth too high. The moduli are Voigt's averages, an upper bound. Neighbours are counted within 1.32 times the cation's usual distance to its three nearest anions, and their means are over the cations. The mean bond length averages each kind of bond's median. The formation energy is from the elements' crystals and molecules, whose runs had their own cutoff and k-meshes, with no correction. The electrons' responses are plain r²SCAN's. The spectrum is of independent electrons on a finer mesh, with the empty bands raised by HSE06's shift. Tauc's line is fitted where α is 30,000 to 200,000 per cm, and no gap is given where it ends well below the cells' lowest transitions. The index is at 633 nm, from ε∞ in a finite field, with that spectrum's dispersion.", "check_against_measurements": {"summary": "Against measurements on dense films and bulk glasses of oxides and oxynitrides, this method's mean error, and its root-mean-square error in a change, were: density 1% low and 5% (45 cases); Young's modulus 18% low and 21% (29 cases); index 1% high and 3% (34 cases); dielectric constant κ 3% low and 37% (76 cases); Tauc gap 13% low and 23% (31 cases, and 1 with no value). Over amorphous materials of all sorts, they were 1% high and 2% for 50 bond lengths, and 1% high and 13% for 53 coordination numbers. No formation energy or thermal conductivity was compared.", "properties": {"density": {"bar": "met", "least_change_taken_as_resolved": "12%"}, "Young's modulus": {"bar": "missed, with an error in a change of 21% (23% among films), against a bar of 11% and 64% for predicting no change", "least_change_taken_as_resolved": "26%"}, "refractive index": {"bar": "missed, with an error in a change of 4.1% among films, against a bar of 3.5% and 19% for predicting no change", "least_change_taken_as_resolved": "7%"}, "dielectric constant κ": {"bar": "missed, with an error in a change of 37% (45% among films), against a bar of 15% and 90% for predicting no change", "least_change_taken_as_resolved": "57%"}, "Tauc gap": {"bar": "missed, with an error in a change of 23%, against a bar of 9% and 39% for predicting no change", "least_change_taken_as_resolved": "26%"}, "mean bond length": {"bar": "missed, with an error in a change of 2.7% among films, against a bar of 2% and 22% for predicting no change", "least_change_taken_as_resolved": "4%"}, "mean coordination number": {"bar": "missed, with an error in a change of 13% (15% among films), against a bar of 10% and 69% for predicting no change", "least_change_taken_as_resolved": "17%"}}}, "atoms_in_the_cell": {"Hf": 31, "N": 28, "O": 32, "Y": 8}, "density_g_per_cm3": 8.784, "youngs_modulus_gpa": 142.83, "mean_coordination": 5.821, "mean_bond_length_angstrom": 2.177, "formation_energy_ev_per_atom": -2.771, "static_dielectric_constant": 21.65, "refractive_index": 2.388, "tauc_gap_ev": 3.173, "bulk_modulus_gpa": 133.996, "shear_modulus_gpa": 54.006, "electronic_dielectric_constant": 5.346, "hse06_gap_between_levels_at_gamma_ev": 2.996, "failures": [], "structure_from_the_learned_potential": {"cubic_cell_side_angstrom": 11.053, "positions_angstrom": {"Hf": [[8.18, 10.685, 8.824], [4.304, 6.822, 4.987], [5.376, 10.294, 10.148], [5.687, 8.614, 7.4], [2.966, 10.216, 6.835], [8.715, 4.39, 9.918], [2.66, 1.388, 9.645], [0.478, 1.196, 6.334], [6.036, 7.156, 10.499], [8.437, 0.294, 5.914], [6.317, 4.191, 0.851], [5.175, 0.872, 1.827], [5.431, 10.346, 4.787], [0.157, 9.402, 3.835], [0.364, 6.96, 10.946], [7.922, 8.044, 5.225], [9.089, 7.689, 1.689], [8.134, 1.227, 0.451], [10.963, 0.118, 1.232], [5.563, 8.747, 2.053], [10.413, 1.796, 9.253], [5.902, 5.425, 7.356], [2.669, 9.89, 0.734], [8.871, 7.384, 8.753], [0.659, 5.855, 3.45], [8.132, 10.626, 2.935], [0.779, 4.604, 8.944], [10.548, 2.352, 3.565], [6.307, 2.266, 8.55], [8.377, 4.888, 2.996], [0.466, 3.544, 0.951]], "N": [[4.647, 8.581, 0.115], [0.828, 1.835, 2.035], [9.721, 1.785, 5.429], [4.331, 9.868, 8.418], [6.363, 6.826, 6.031], [10.317, 4.207, 2.757], [8.076, 4.999, 0.916], [1.361, 0.031, 10.722], [9.75, 9.511, 2.151], [4.392, 10.297, 2.873], [7.172, 8.805, 9.153], [2.677, 5.674, 4.21], [1.244, 2.881, 10.044], [6.803, 10.608, 1.355], [6.972, 9.613, 6.248], [6.816, 0.733, 9.894], [9.911, 0.023, 7.634], [1.782, 0.542, 7.957], [1.314, 2.342, 4.831], [9.578, 0.077, 10.374], [6.896, 0.742, 4.349], [0.51, 7.641, 4.507], [10.99, 6.96, 1.818], [4.193, 8.676, 5.826], [1.442, 10.132, 2.335], [8.845, 2.82, 8.584], [9.239, 1.147, 2.274], [4.027, 0.466, 0.146]], "O": [[1.772, 4.818, 1.729], [4.753, 7.128, 3.058], [1.758, 8.462, 10.597], [9.375, 7.5, 10.746], [10.882, 7.735, 8.849], [4.979, 6.846, 8.602], [1.228, 10.595, 5.246], [6.604, 2.283, 1.366], [0.356, 3.043, 7.485], [9.618, 2.71, 11.045], [9.247, 9.811, 4.741], [6.065, 4.488, 2.912], [4.342, 2.195, 8.737], [10.631, 5.02, 10.617], [3.973, 0.453, 5.529], [8.044, 3.853, 4.641], [7.045, 7.65, 1.095], [6.562, 3.587, 6.894], [9.159, 7.624, 6.75], [9.845, 5.362, 8.253], [6.661, 3.681, 9.953], [4.301, 2.268, 3.088], [4.99, 5.642, 0.362], [8.531, 6.795, 3.556], [0.024, 5.078, 5.409], [4.281, 5.095, 6.288], [1.9, 5.867, 10.102], [6.834, 8.972, 3.668], [1.812, 5.691, 7.542], [7.418, 5.97, 9.083], [7.2, 0.891, 7.36], [1.77, 8.688, 7.478]], "Y": [[6.091, 2.872, 4.555], [0.478, 9.905, 9.001], [2.495, 0.877, 3.639], [3.771, 5.168, 2.343], [2.102, 4.209, 5.84], [2.862, 7.405, 8.922], [0.282, 7.06, 6.586], [9.352, 3.793, 6.516]]}}, "structure_relaxed_by_dft": {"cubic_cell_side_angstrom": 11.056, "positions_angstrom": {"Hf": [[8.195, 10.644, 8.861], [4.3, 6.831, 4.97], [5.349, 10.312, 10.16], [5.698, 8.599, 7.397], [2.979, 10.229, 6.845], [8.734, 4.383, 9.941], [2.662, 1.379, 9.653], [0.487, 1.225, 6.329], [6.036, 7.138, 10.502], [8.453, 0.278, 5.939], [6.33, 4.198, 0.884], [5.147, 0.886, 1.836], [5.417, 10.347, 4.784], [0.144, 9.429, 3.849], [0.348, 6.953, 10.922], [7.941, 8.071, 5.207], [9.082, 7.721, 1.669], [8.123, 1.298, 0.441], [10.939, 0.133, 1.228], [5.547, 8.75, 2.051], [10.448, 1.751, 9.262], [5.892, 5.423, 7.338], [2.642, 9.885, 0.748], [8.854, 7.338, 8.735], [0.65, 5.888, 3.441], [8.103, 10.653, 2.924], [0.779, 4.603, 8.917], [10.485, 2.4, 3.566], [6.354, 2.242, 8.565], [8.378, 4.923, 2.998], [0.472, 3.561, 0.945]], "N": [[4.638, 8.56, 0.095], [0.789, 1.859, 2.052], [9.726, 1.776, 5.447], [4.352, 9.889, 8.409], [6.374, 6.84, 6.033], [10.322, 4.244, 2.72], [8.092, 5.014, 0.919], [1.351, 0.026, 10.725], [9.73, 9.543, 2.154], [4.358, 10.307, 2.871], [7.173, 8.757, 9.142], [2.664, 5.691, 4.206], [1.239, 2.873, 10.023], [6.763, 10.606, 1.355], [6.982, 9.613, 6.243], [6.833, 0.698, 9.915], [9.923, 0.01, 7.653], [1.77, 0.552, 7.973], [1.294, 2.366, 4.818], [9.565, 0.075, 10.403], [6.89, 0.75, 4.372], [0.521, 7.671, 4.511], [10.98, 6.982, 1.795], [4.203, 8.696, 5.821], [1.411, 10.165, 2.331], [8.916, 2.819, 8.592], [9.212, 1.177, 2.275], [4.009, 0.46, 0.158]], "O": [[1.779, 4.847, 1.719], [4.745, 7.11, 3.047], [1.746, 8.458, 10.602], [9.353, 7.454, 10.732], [10.866, 7.74, 8.851], [4.98, 6.831, 8.583], [1.22, 10.623, 5.242], [6.593, 2.282, 1.437], [0.391, 3.067, 7.452], [9.658, 2.698, 0.008], [9.243, 9.809, 4.735], [6.116, 4.504, 2.936], [4.386, 2.167, 8.775], [10.65, 5.003, 10.613], [3.969, 0.464, 5.528], [8.112, 3.794, 4.605], [7.031, 7.67, 1.09], [6.633, 3.598, 6.926], [9.154, 7.608, 6.742], [9.851, 5.369, 8.267], [6.77, 3.537, 10.062], [4.272, 2.343, 3.058], [5.001, 5.612, 0.353], [8.546, 6.832, 3.542], [0.003, 5.111, 5.391], [4.312, 5.042, 6.212], [1.896, 5.855, 10.088], [6.804, 8.982, 3.672], [1.829, 5.698, 7.533], [7.393, 5.909, 9.09], [7.236, 0.868, 7.401], [1.788, 8.69, 7.492]], "Y": [[6.111, 2.884, 4.569], [0.489, 9.891, 8.993], [2.462, 0.905, 3.617], [3.769, 5.084, 2.386], [2.097, 4.215, 5.831], [2.872, 7.394, 8.947], [0.29, 7.083, 6.592], [9.359, 3.805, 6.517]]}}, "run_times": ["melt and quench on the learned potential PET-MAD-S 1.6 (with VASP's single points, to correct its pressure), 6 runs (99 to 104 atoms): 7,250 to 8,105 s each on 4 vCPUs (AMD EPYC).", "r²SCAN+rVV10 relaxation in VASP, 6 runs (99 to 104 atoms): 667 to 1,182 s each on 16 vCPUs (AMD EPYC, Intel Xeon).", "r²SCAN response to a field in VASP, 4 runs (99 to 104 atoms): 2,129 to 3,837 s each on 16 vCPUs (AMD EPYC).", "r²SCAN+rVV10 force constants in VASP, 4 runs (99 to 104 atoms): 770 to 1,781 s each on 16 vCPUs (AMD EPYC).", "r²SCAN+rVV10 elastic constants in VASP, 6 runs (99 to 104 atoms): 1,049 to 2,178 s each on 16 vCPUs (AMD EPYC, Intel Xeon).", "HSE06 levels in VASP, 4 runs (99 to 104 atoms): 260 to 481 s each on 16 vCPUs (AMD EPYC, Intel Xeon).", "r²SCAN optical spectrum in VASP, 4 runs (99 to 104 atoms): 528 to 1,149 s each on 16 vCPUs (AMD EPYC, Intel Xeon)."]}